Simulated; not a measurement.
{"formula": "La2Rh3IrSb4", "space_group": "P-4m2", "property": "magnetic ground state among collinear orders", "method": {"name": "r²SCAN", "program": "dft", "known_error": "On metals with no moment on V to Ni or in an f shell in our tests, it told rightly whether a magnet has a net moment or is an antiferromagnet in 4 of 7, gave moments to 7 of 18 that have no magnetic order, and made weak magnets' moments several times too large. Its competing phases and elements may have used any of our builds. Put on one zero, their energies agreed within 0.13 meV per atom in nine of ten, but about one magnetic run in fifty ended in another state."}, "notes": ["The moments are spins alone, and a site's is that within a sphere whose radius is about 0.4 of its atom's shortest bond.", "A label such as Rh1 counts that element's sites, in the structure's order.", "The values with spin–orbit coupling rest on a further run, with no atom moved and the spins started along c. All the others leave it out.", "The polarisation is averaged over about 0.1 eV.", "The magnetic orders were compared without spin–orbit coupling, which is strong on Rh, and can change which is lowest."], "caution": "Some of these results are doubtful; see the notes after them.", "structure": {"cell": {"a": 4.558, "c": 10.483}, "sites": [["La", "2g", 0, 0.5, 0.2461], ["Rh", "1a", 0, 0, 0], ["Rh", "2g", 0, 0.5, 0.6212], ["Ir", "1b", 0.5, 0.5, 0], ["Sb", "1c", 0.5, 0.5, 0.5], ["Sb", "1d", 0, 0, 0.5], ["Sb", "2g", 0, 0.5, 0.8679]], "relaxed_in": "r²SCAN", "starting_structure": "a calculated one from the Alexandria database"}, "values": {"magnetic_order": "ferromagnetic", "kind_of_order_is_decided_in_this_method": false, "net_moment_μB_per_formula_unit": 0.78, "magnetisation_T": 0.042, "site_moments_μB": {"Rh1": 0.41, "Ir": 0.31}, "spin_polarisation_at_fermi_level_percent": 9, "with_spin_orbit": {"sizes_of_spin_moments_μB": {"Rh": {"from": 0.0, "to": 0.39}, "Ir": 0.28}, "net_spin_moment_μB_per_formula_unit": 0.69}, "without_it_on_the_same_k_points": {"sizes_of_spin_moments_μB": {"Rh": {"from": 0.01, "to": 0.41}, "Ir": 0.32}, "net_spin_moment_μB_per_formula_unit": 0.75}, "list_of_orders": [{"order": "spins opposed in none of the Rh1–Rh1 pairs at 4.55 Å and all at 10.52 Å", "energy_meV_per_magnetic_atom": -0.1}, {"order": "parallel spins", "energy_meV_per_magnetic_atom": 0}, {"order": "spins opposed in all of the Rh1–Rh1 pairs at 4.55 Å and all at 10.52 Å (no moment on Ir)", "energy_meV_per_magnetic_atom": 4.6}, {"order": "spins opposed in all of the Rh1–Rh1 pairs at 4.55 Å and none at 10.52 Å (no moment on Ir)", "energy_meV_per_magnetic_atom": 5.4}]}, "ground_state": {"method": "r²SCAN", "program": "dft", "energy_above_hull_meV_per_atom": 16}, "notes_on_the_results": {"notes": ["By their coarse meshes of k-points, the list's energies can be several meV off.", "The magnetic order is undecided, since the lowest states are too close to rank with confidence. One of them has opposed spins and no net moment, and the values are for another. DFT often gives a metal weak moments that the real one lacks, so this one's may not be real.", "This is the lowest state found from ten collinear starts. The list's distances and energies, per magnetic atom, are from rougher runs with fewer k-points, on the structure relaxed from parallel spins. With the two compared states relaxed and with the full k-points, the best other state lies 0.3 meV per magnetic atom higher. The list leaves out the state without moments, which lies at +19.8. The atoms that count as magnetic here are 1/3 of the Rh and all of the Ir."]}}